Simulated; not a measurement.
{"material": "amorphous Si₈₄B₁₆ oxide", "family": "silicate glasses and oxynitrides", "design": {"base": "Si", "second": "B", "second_percent": 16, "third": null, "third_percent": 0, "fourth": null, "fourth_percent": 0, "nitrogen": 0}, "nominal_atomic_percent": {"B": 5.48, "O": 65.75, "Si": 28.77}, "method": "One cell of this glass, which learned potentials quenched from the melt and DFT then relaxed. One cell's values scatter about the glass's. Springs kept the hot anions from pairing. So fast a quench leaves more disorder than a real glass has, and the composition may really crystallise or unmix. VASP then calculated the cells in r²SCAN+rVV10 at one k-point, without spin. A cell counts as relaxed if no force is over 0.15 eV/Å. A learned potential proposes how the ions follow a strain or a field, and directions in which it slides are pinned. That can leave one cell's modulus a fifth too high. The moduli are Voigt's averages, an upper bound. Neighbours are counted within 1.32 times the cation's usual distance to its three nearest anions, and their means are over the cations. The mean bond length averages each kind of bond's median. The formation energy is from the elements' crystals and molecules, whose runs had their own cutoff and k-meshes, with no correction. The electrons' responses are plain r²SCAN's. The spectrum is of independent electrons on a finer mesh, with the empty bands raised by HSE06's shift. Tauc's line is fitted where α is 30,000 to 200,000 per cm, and no gap is given where it ends well below the cells' lowest transitions. The index is at 633 nm, from ε∞ in a finite field, with that spectrum's dispersion.", "check_against_measurements": {"summary": "Against measurements on dense films and bulk glasses of oxides and oxynitrides, this method's mean error, and its root-mean-square error in a change, were: density 1% low and 5% (45 cases); Young's modulus 18% low and 21% (29 cases); index 1% high and 3% (34 cases); dielectric constant κ 3% low and 37% (76 cases); Tauc gap 13% low and 23% (31 cases, and 1 with no value). Over amorphous materials of all sorts, they were 1% high and 2% for 50 bond lengths, and 1% high and 13% for 53 coordination numbers. No formation energy or thermal conductivity was compared.", "properties": {"density": {"bar": "met", "least_change_taken_as_resolved": "12%"}, "Young's modulus": {"bar": "missed, with an error in a change of 21% (23% among films), against a bar of 11% and 64% for predicting no change", "least_change_taken_as_resolved": "26%"}, "refractive index": {"bar": "missed, with an error in a change of 4.1% among films, against a bar of 3.5% and 19% for predicting no change", "least_change_taken_as_resolved": "7%"}, "dielectric constant κ": {"bar": "missed, with an error in a change of 37% (45% among films), against a bar of 15% and 90% for predicting no change", "least_change_taken_as_resolved": "57%"}, "Tauc gap": {"bar": "missed, with an error in a change of 23%, against a bar of 9% and 39% for predicting no change", "least_change_taken_as_resolved": "26%"}, "mean bond length": {"bar": "missed, with an error in a change of 2.7% among films, against a bar of 2% and 22% for predicting no change", "least_change_taken_as_resolved": "4%"}, "mean coordination number": {"bar": "missed, with an error in a change of 13% (15% among films), against a bar of 10% and 69% for predicting no change", "least_change_taken_as_resolved": "17%"}}}, "atoms_in_the_cell": {"B": 6, "O": 67, "Si": 29}, "density_g_per_cm3": 2.057, "youngs_modulus_gpa": 45.633, "mean_coordination": 3.8, "mean_bond_length_angstrom": 1.584, "formation_energy_ev_per_atom": -2.888, "bulk_modulus_gpa": 26.75, "shear_modulus_gpa": 18.769, "failures": [], "structure_from_the_learned_potential": {"cubic_cell_side_angstrom": 11.626, "positions_angstrom": {"B": [[1.005, 3.539, 9.954], [2.851, 2.055, 3.785], [9.351, 8.455, 6.865], [2.279, 2.233, 8.219], [6.225, 10.628, 2.451], [11.204, 0.27, 1.41]], "O": [[6.369, 6.469, 8.705], [9.025, 8.302, 5.532], [6.63, 1.588, 0.394], [6.611, 3.447, 10.266], [7.533, 4.044, 1.178], [3.609, 9.428, 10.802], [0.247, 4.179, 1.701], [1.459, 2.454, 9.277], [11.041, 8.831, 3.878], [7.511, 10.355, 8.275], [5.875, 10.751, 6.317], [9.29, 0.243, 7.075], [10.492, 6.358, 4.576], [9.306, 4.251, 3.319], [9.423, 11.564, 9.652], [2.327, 5.252, 5.707], [4.1, 10.795, 4.403], [8.056, 3.85, 8.086], [2.459, 3.31, 4.018], [0.13, 4.185, 4.564], [8.725, 7.652, 7.793], [11.051, 11.156, 2.54], [4.565, 3.863, 5.71], [5.12, 3.598, 1.032], [10.703, 8.004, 1.044], [0.092, 3.26, 10.922], [5.066, 9.598, 8.644], [1.412, 4.816, 9.652], [1.05, 9.114, 11.205], [5.404, 11.376, 10.546], [8.239, 10.387, 0.092], [3.702, 1.859, 2.729], [4.112, 5.564, 7.651], [3.968, 1.453, 0.242], [5.374, 11.284, 1.605], [0.243, 1.48, 1.414], [5.378, 1.391, 5.329], [1.752, 6.045, 0.388], [2.29, 7.403, 9.692], [6.503, 11.101, 3.714], [2.72, 3.258, 7.445], [6.805, 9.473, 2.016], [2.371, 1.078, 4.607], [6.418, 8.285, 6.856], [4.377, 5.541, 10.402], [2.601, 0.924, 7.968], [9.536, 5.668, 1.168], [9.768, 2.96, 1.021], [9.554, 4.295, 5.921], [1.53, 10.331, 3.844], [6.14, 8.922, 11.03], [7.42, 5.794, 6.405], [10.673, 11.459, 0.242], [2.005, 9.995, 8.842], [10.938, 11.079, 5.173], [10.204, 9.234, 10.428], [8.924, 7.596, 2.955], [2.595, 3.674, 1.101], [2.325, 10.608, 6.309], [7.15, 3.274, 5.67], [0.212, 11.465, 7.621], [11.513, 6.886, 10.408], [1.907, 5.581, 3.029], [5.669, 2.786, 7.773], [8.108, 7.744, 0.51], [10.251, 9.414, 7.222], [7.509, 1.353, 8.775]], "Si": [[8.406, 0.077, 8.428], [6.498, 3.21, 0.276], [4.913, 5.845, 9.017], [9.632, 10.655, 10.945], [2.232, 8.996, 10.097], [9.866, 7.799, 4.243], [5.678, 2.769, 6.115], [1.676, 4.935, 1.549], [11.366, 2.911, 0.823], [6.963, 2.86, 8.791], [9.036, 4.232, 1.708], [1.797, 11.155, 7.736], [9.324, 7.234, 1.43], [8.071, 4.304, 6.519], [6.211, 9.754, 7.508], [3.401, 4.485, 6.655], [7.298, 9.128, 0.503], [10.589, 10.947, 6.743], [3.824, 2.676, 1.312], [5.35, 0.59, 0.29], [1.662, 4.641, 4.35], [11.539, 10.358, 3.847], [2.575, 11.106, 4.791], [11.27, 8.293, 11.18], [10.257, 4.761, 4.542], [7.25, 7.024, 7.432], [5.484, 11.445, 4.924], [5.061, 9.826, 10.25], [1.396, 6.24, 10.432]]}}, "structure_relaxed_by_dft": {"cubic_cell_side_angstrom": 11.635, "positions_angstrom": {"B": [[1.04, 3.537, 9.978], [2.852, 2.052, 3.801], [9.362, 8.459, 6.875], [2.3, 2.223, 8.233], [6.239, 10.637, 2.445], [11.21, 0.267, 1.422]], "O": [[6.369, 6.473, 8.709], [9.041, 8.292, 5.539], [6.631, 1.597, 0.384], [6.594, 3.446, 10.259], [7.542, 4.049, 1.159], [3.612, 9.444, 10.812], [0.248, 4.179, 1.725], [1.508, 2.449, 9.315], [11.049, 8.828, 3.879], [7.519, 10.367, 8.286], [5.893, 10.771, 6.32], [9.297, 0.246, 7.074], [10.489, 6.354, 4.552], [9.308, 4.242, 3.313], [9.437, 11.585, 9.656], [2.315, 5.247, 5.727], [4.111, 10.783, 4.411], [8.022, 3.861, 8.075], [2.435, 3.295, 4.051], [0.119, 4.186, 4.575], [8.731, 7.655, 7.806], [11.062, 11.151, 2.545], [4.559, 3.867, 5.709], [5.124, 3.601, 1.033], [10.707, 8.012, 1.039], [0.141, 3.26, 10.96], [5.064, 9.621, 8.643], [1.424, 4.822, 9.669], [1.054, 9.115, 11.219], [5.398, 11.396, 10.551], [8.246, 10.401, 0.075], [3.715, 1.883, 2.745], [4.116, 5.547, 7.671], [3.963, 1.459, 0.252], [5.388, 11.304, 1.604], [0.237, 1.482, 1.443], [5.372, 1.389, 5.317], [1.742, 6.051, 0.398], [2.299, 7.41, 9.707], [6.513, 11.11, 3.712], [2.725, 3.245, 7.445], [6.817, 9.485, 1.999], [2.387, 1.058, 4.612], [6.433, 8.304, 6.866], [4.386, 5.556, 10.424], [2.614, 0.912, 7.973], [9.543, 5.678, 1.172], [9.782, 2.974, 1.005], [9.543, 4.305, 5.921], [1.534, 10.327, 3.851], [6.148, 8.939, 11.02], [7.414, 5.811, 6.402], [10.679, 11.473, 0.249], [2.004, 9.997, 8.85], [10.951, 11.077, 5.177], [10.222, 9.252, 10.431], [8.921, 7.614, 2.947], [2.593, 3.682, 1.112], [2.33, 10.604, 6.316], [7.14, 3.282, 5.66], [0.219, 11.473, 7.621], [11.526, 6.893, 10.412], [1.91, 5.578, 3.048], [5.66, 2.767, 7.763], [8.119, 7.753, 0.489], [10.252, 9.429, 7.232], [7.514, 1.357, 8.773]], "Si": [[8.415, 0.082, 8.432], [6.497, 3.221, 0.263], [4.916, 5.85, 9.032], [9.646, 10.674, 10.949], [2.236, 9.004, 10.109], [9.867, 7.802, 4.238], [5.669, 2.767, 6.104], [1.674, 4.942, 1.564], [11.384, 2.913, 0.839], [6.949, 2.855, 8.784], [9.042, 4.238, 1.7], [1.804, 11.156, 7.742], [9.326, 7.245, 1.424], [8.056, 4.317, 6.51], [6.219, 9.772, 7.514], [3.398, 4.48, 6.666], [7.308, 9.138, 0.485], [10.599, 10.958, 6.749], [3.824, 2.687, 1.32], [5.348, 0.6, 0.29], [1.654, 4.637, 4.368], [11.551, 10.354, 3.851], [2.584, 11.095, 4.797], [11.279, 8.3, 11.184], [10.254, 4.757, 4.539], [7.254, 7.035, 7.441], [5.493, 11.449, 4.922], [5.062, 9.845, 10.251], [1.402, 6.245, 10.445]]}}, "run_times": ["melt and quench on the learned potential PET-MAD-S 1.6, 6 runs (97 to 102 atoms): 2,787 to 5,733 s each on 4 vCPUs (AMD EPYC, Intel Xeon).", "r²SCAN+rVV10 relaxation in VASP, 6 runs (97 to 102 atoms): 210 to 390 s each on 16 vCPUs (AMD EPYC, Intel Xeon).", "r²SCAN response to a field in VASP, 4 runs (97 to 102 atoms): 854 to 2,209 s each on 16 vCPUs (AMD EPYC, Intel Xeon).", "r²SCAN response to a field in VASP (again, by damped steps, as the Born charges had missed their sum rule), 3 runs (97 to 102 atoms): 1,022 to 3,538 s each on 16 vCPUs (AMD EPYC, Intel Xeon).", "r²SCAN+rVV10 force constants in VASP, 4 runs (97 to 102 atoms): 629 to 827 s each on 16 vCPUs (AMD EPYC, Intel Xeon).", "r²SCAN+rVV10 elastic constants in VASP, 6 runs (97 to 102 atoms): 660 to 965 s each on 16 vCPUs (AMD EPYC, Intel Xeon).", "HSE06 levels in VASP, 4 runs (97 to 102 atoms): 113 to 166 s each on 16 vCPUs (AMD EPYC, Intel Xeon).", "r²SCAN optical spectrum in VASP, 4 runs (97 to 102 atoms): 359 to 608 s each on 16 vCPUs (AMD EPYC, Intel Xeon)."]}